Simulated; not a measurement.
{"formula": "Cr(PO4)F", "space_group": "C2/c", "property": "band gap and magnetic moments under pressure", "method": {"name": "r²SCAN+U (U = 1 eV on Cr), from cells of slightly less and more volume with the shape and atoms relaxed, at 0 K", "program": "dft", "known_error": "In our tests of r²SCAN on nine mostly stiff crystals without moments, the gap's dE/d ln V was on average 1.0 eV from the measured one and its dE/dP 7 meV per GPa, though a soft crystal's error per GPa can be many times that, and those tests say nothing of a magnet's slopes."}, "notes": ["The remaining notes are on the crystal's structure and ground state.", "r²SCAN+U can choose the wrong magnetic order, or give one to a crystal that really has none."], "structure": {"cell": {"a": 6.629, "b": 7.761, "c": 7.128, "beta": 117.02}, "sites": [["Cr", "4a", 0, 0, 0], ["P", "4e", 0, 0.3295, 0.25], ["O", "8f", 0.083, 0.2177, 0.1201], ["O", "8f", 0.1928, 0.4434, 0.4022], ["F", "4e", 0, 0.9121, 0.25]], "relaxed_in": "r²SCAN+U (U = 1 eV on Cr)", "starting_structure": "a calculated one from the Alexandria database"}, "values": {"gap_slope_with_pressure_meV_per_GPa": null, "gap_slope_with_log_volume_eV": null, "least_direct_gap_slope_with_log_volume_eV": null, "log_moment_slope_with_log_volume": 0.75, "hydrostatic_bulk_modulus_GPa": 81.5}, "ground_state": {"method": "r²SCAN+U", "program": "dft", "energy_above_hull_meV_per_atom": 45, "band_gap_eV": 0.08, "magnetic_order": "ferromagnetic"}, "notes_on_the_results": {"notes": ["With 1% less and more volume (steps of 0.01 in ln V), and the shape and atoms relaxed, in the same magnetic order, the pressure changes by +0.83 and −0.80 GPa, which is a bulk modulus of 81.5 GPa. Each 1% of volume changes a by 0.54%, b by 0.16% and c by 0.40%, and the angles too.", "The r²SCAN+U gap falls under 0.05 eV, which counts as none, when stretched, so no slope is given. From the squeezed cell to the stretched one, the conduction bands begin 0.112, 0.080 and 0.046 eV above the top of the valence bands.", "The integral of the spin density's size, which is 0.36 μB per atom, changes by −0.70% when squeezed and by +0.81% when stretched, so d ln m/d ln V is 0.75. The net moment doesn't change.", "The remaining notes are on the crystal's structure and ground state.", "In our tests on oxides of tetravalent or pentavalent Cr, so narrow a gap in r²SCAN with a U was typically a quarter of HSE06's. So it may be several times too narrow, though the only one that we could set against measurement was too wide."]}, "run_times": {"this_property": ["r²SCAN+U relaxation in a fixed cell, 9 runs (14 atoms, 288 k-points, spin-polarised): from 26 s (3 steps) to 63 s (6 steps) on 16 vCPUs (AMD EPYC), summing to 5.7 min.", "r²SCAN+U single point with band energies, 3 runs (14 atoms, 288 k-points, spin-polarised): from 22 s (bands at 226 k-points) to 32 s (bands at 451 k-points) on 16 vCPUs (AMD EPYC), summing to 79 s.", "Together these used 1.9 vCPU-hours."]}}